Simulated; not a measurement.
{"formula": "ZrCoZn11", "space_group": "C2/m", "property": "magnetic ground state among collinear orders", "method": {"name": "r²SCAN", "program": "dft", "known_error": "On metals of V to Ni other than oxides and halides in our tests, it told rightly whether a magnet has a net moment or is an antiferromagnet in 82 of 96, made strong magnets' net moments 14% too large on average, and gave moments to 13 of 22 that have no magnetic order. Its competing phases and elements may have used any of our builds. Put on one zero, their energies agreed within 0.13 meV per atom in nine of ten, but about one magnetic run in fifty ended in another state."}, "notes": ["The moments are spins alone, and a site's is that within a sphere whose radius is about 0.4 of its atom's shortest bond.", "Moments that are too large can reverse the polarisation's sign, as they do in iron.", "r²SCAN puts the magnetic metals Cr, Fe and Co too low in energy beside many of their compounds, so one that has been made can seem unstable, most of all where that element is among its competing phases.", "In our tests r²SCAN made most magnetic metals' net moments too large, a few by over half. A weak moment can be several times too large, and even a large one may not be real."], "caution": "Some of these results are doubtful; see the notes after them.", "values": {"magnetic_order": "ferromagnetic", "kind_of_order_is_decided_in_this_method": true, "net_moment_μB_per_formula_unit": 1.28, "magnetisation_T": 0.081, "site_moments_μB": {"Zr": 0.06, "Co": 1.25}, "spin_polarisation_at_fermi_level_percent": -28, "list_of_orders": [{"order": "parallel spins", "energy_meV_per_magnetic_atom": 0}, {"order": "spins opposed in none of the Co–Co pairs at 5.01 Å, none at 6.52 Å and half at 6.62 Å", "energy_meV_per_magnetic_atom": 4.7}, {"order": "spins opposed in none of the Co–Co pairs at 5.01 Å, all at 6.52 Å and none at 6.62 Å", "energy_meV_per_magnetic_atom": 5.8}, {"order": "spins opposed in none of the Co–Co pairs at 5.01 Å, none at 6.52 Å and all at 6.62 Å", "energy_meV_per_magnetic_atom": 18.4}, {"order": "spins opposed in all of the Co–Co pairs at 5.01 Å, none at 6.52 Å and half at 6.62 Å", "energy_meV_per_magnetic_atom": 39}]}, "structure": {"cell": {"a": 5.014, "b": 12.246, "c": 6.517, "beta": 112.25}, "sites": [["Zr", "2a", 0, 0, 0], ["Co", "2c", 0, 0, 0.5], ["Zn", "2d", 0, 0.5, 0.5], ["Zn", "4e", 0.25, 0.25, 0], ["Zn", "8j", 0.1137, 0.395, 0.2158], ["Zn", "8j", 0.1609, 0.171, 0.356]], "relaxed_in": "r²SCAN", "starting_structure": "a calculated one from the Alexandria database"}, "ground_state": {"method": "r²SCAN", "program": "dft", "energy_above_hull_meV_per_atom": 42}, "notes_on_the_results": {"notes": ["By their coarse meshes of k-points, the list's energies can be several meV off.", "The polarisation is averaged over about 0.1 eV, and is negative since it favours the minority spin.", "This is the lowest state found from eight collinear starts. The list's distances and energies, per Co, are from rougher runs with fewer k-points, on the structure relaxed from parallel spins. With the two compared states relaxed and with the full k-points, the best other state of short period (spins opposed in none of the pairs at 5.01 Å, all at 6.52 Å and none at 6.62 Å) lies 7.0 meV per Co higher. An order that turns over less often, as with two layers up and two down, or unevenly, as with one spin in four, lies closer to parallel spins, at +5.2 meV per Co with the full k-points, but isn't counted as the best other state. The list leaves out further states, from +23 up."]}}